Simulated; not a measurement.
{"formula": "KH4C2PO6", "space_group": "P2_1", "property": "band gap", "method": {"name": "HSE06, without phonons or spin–orbit coupling, but for the values that name the coupling", "program": "dft"}, "notes": ["HSE06's band edges were sought on its k-mesh, at points where the ground state's bands lie at or near their edges, and where its own levels pointed to a narrower gap. So a place that symmetry doesn't fix is usually taken from those bands, and is only rough.", "Coordinates of k are in the reciprocal axes of the conventional cell."], "structure": {"cell": {"a": 7.89, "b": 4.591, "c": 8.589, "beta": 100.09}, "sites": [["K", "2a", 0.2136, 0, 0.0305], ["H", "2a", 0.0492, 0.3714, 0.7137], ["H", "2a", 0.2142, 0.2611, 0.4991], ["H", "2a", 0.3813, 0.3989, 0.4077], ["H", "2a", 0.4781, 0.1029, 0.792], ["C", "2a", 0.1343, 0.5863, 0.33], ["C", "2a", 0.2691, 0.4602, 0.4583], ["P", "2a", 0.3692, 0.5536, 0.7617], ["O", "2a", 0.0579, 0.8196, 0.3699], ["O", "2a", 0.1012, 0.4705, 0.199], ["O", "2a", 0.2129, 0.4367, 0.8205], ["O", "2a", 0.318, 0.6643, 0.583], ["O", "2a", 0.4549, 0.8095, 0.8524], ["O", "2a", 0.4941, 0.8078, 0.2454]], "relaxed_in": "r²SCAN", "starting_structure": "a measured one from the Crystallography Open Database"}, "values": {"band_gap_eV": 7.08, "gap_type": "indirect", "valence_top_at": "Γ", "conduction_bottom_at": "zone-boundary point k = (0.5, 0, −0.5)", "least_direct_gap_eV": 7.14, "least_direct_gap_at": "near k = (0.24, 0, −0.28)", "band_gap_with_spin_orbit_eV": 7.08}, "ground_state": {"method": "r²SCAN", "program": "dft", "energy_above_hull_meV_per_atom": 101, "band_gap_eV": 5.75, "magnetic_order": "none"}, "notes_on_the_results": {"notes": ["Spin–orbit coupling doesn't change the gap in r²SCAN on this structure, and so is taken not to change HSE06's."], "on_the_method": {"known_error": "In our tests on 19 crystals other than halides to which it gave over 6 eV, HSE06 missed the measured gap, mostly an edge of absorption, by 0.65 eV on average, and was usually too narrow."}}, "run_times": {"this_property": ["HSE06 single point with band energies (28 atoms, 16 k-points, bands at 1 k-point): 25 s on 16 vCPUs (AMD EPYC).", "r²SCAN+SOC single point with band energies (28 atoms, 32 k-points, with a search for the band edges over many further k-points): 83 s on 16 vCPUs (AMD EPYC).", "Together these used 29 vCPU-minutes.", "Of these, the runs added for a study of the band edges with spin–orbit coupling (methods run: r²SCAN+SOC) used 22 vCPU-minutes.", "A calculation may also rest on runs that weren't added for it."]}}